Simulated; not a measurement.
{"formula": "La3RuIn", "space_group": "P-1", "property": "electric field gradients and quadrupole couplings", "method": {"name": "r²SCAN", "program": "dft", "known_error": "These runs use the DFT code's usual PAW data, as the ground state did."}, "notes": ["The gradients are for atoms at rest. Vzz is the tensor's principal value of largest size. A coupling is the size of eQVzz/h, for the isotope's tabulated quadrupole moment Q (Stone, IAEA, INDC(NDS)-0833, 2021). A site's number counts its element's sites in the structure's order.", "Spin–orbit coupling is left out, which can move the gradients at and beside In. In our tests it moved some heavy elements' by next to nothing, and Bi's in Bi₂Se₃ by over half.", "At La1, La2, La3 and Ru, a coarser mesh of k-points may change the gradient by up to a quarter, or by 0.04 × 10²¹ V/m² where it is small.", "The gradients are those of the magnetic state, whose order, uneven filling of the orbitals or slight distortion can give a site a gradient or an asymmetry that the structure's symmetry forbids. Where it makes a site's atoms differ, the largest is given. An NQR line leaves out the hyperfine field of that order, which would split it."], "caution": "Some of these results are doubtful; see the notes after them.", "structure": {"cell": {"a": 6.127, "b": 6.858, "c": 7.308, "alpha": 73.94, "beta": 84.57, "gamma": 88.88}, "sites": [["La", "2i", 0.1534, 0.1644, 0.0679], ["La", "2i", 0.2774, 0.1555, 0.5566], ["La", "2i", 0.3128, 0.6254, 0.1957], ["Ru", "2i", 0.4299, 0.9089, 0.8461], ["In", "2i", 0.2209, 0.6235, 0.6845]], "relaxed_in": "r²SCAN", "starting_structure": "a calculated one from the Alexandria database"}, "values": {"sites": {"La1": {"Vzz_1e21_V_per_m2": -15.5, "asymmetry": 0.94, "isotope": "139La", "quadrupole_coupling_size_MHz": 77.3, "highest_NQR_line_MHz": 15.0}, "La2": {"Vzz_1e21_V_per_m2": 15.5, "asymmetry": 0.2, "isotope": "139La", "quadrupole_coupling_size_MHz": 77.0, "highest_NQR_line_MHz": 16.4}, "La3": {"Vzz_1e21_V_per_m2": 8.05, "asymmetry": 0.19, "isotope": "139La", "quadrupole_coupling_size_MHz": 40.1, "highest_NQR_line_MHz": 8.56}, "Ru": {"Vzz_1e21_V_per_m2": -18.4, "asymmetry": 0.75, "isotope": "101Ru", "quadrupole_coupling_size_MHz": 205, "highest_NQR_line_MHz": 56.5}, "In": {"Vzz_1e21_V_per_m2": 5.56, "asymmetry": 0.59, "Vzz_axis": "at 71° to its shortest bond (to Ru)", "isotope": "115In", "quadrupole_coupling_size_MHz": 104, "highest_NQR_line_MHz": 16.8}}}, "ground_state": {"method": "r²SCAN", "program": "dft", "energy_above_hull_meV_per_atom": 62, "magnetic_order": "ferromagnetic", "kind_of_order_is_decided_in_this_method": false}, "notes_on_the_results": {"notes": ["By Löwdin's projections in the DFT code, In's p orbital along the axis of Vzz holds 0.78 electrons, and the two across it 0.80 each on average. These counts move charge from anions to cations, so they compare only between sites with like neighbours, and to about 0.03 electron. In our tests an imbalance of under 0.2 electron followed the gradient poorly.", "Where the asymmetry is near 1, Vzz's sign and axis say little.", "The remaining notes are on the crystal's structure and ground state.", "The crystal lies 62 meV per atom above another structure of this formula, one from OQMD in space group P6_3/mmc.", "The magnetic order is undecided, since no order with opposed spins was tried. DFT often gives a metal weak moments that the real one lacks, so this one's may not be real."]}, "run_times": {"this_property": ["r²SCAN single point with electric field gradients (10 atoms, 1,400 k-points, spin-polarised): 14 min on 16 vCPUs (Intel Xeon).", "r²SCAN single point with electric field gradients on a coarser k-mesh as a check (10 atoms, 672 k-points, spin-polarised): 5.2 min on 16 vCPUs (Intel Xeon).", "r²SCAN single point, 2 runs (10 atoms, 315 k-points, spin-polarised): 3.4 to 3.9 min each on 16 vCPUs (Intel Xeon).", "Together these used 6.9 vCPU-hours."]}}